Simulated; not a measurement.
{"material": "amorphous SiO₂/largely crystalline HfO₂ with an oxide layer of Eu, at 3.6×10¹⁴ cations/cm²", "family": "thinner and thicker dipole layers between amorphous silica and largely crystalline hafnia", "design": {"dopant": "Eu", "codopant": null, "share": 50, "cations": 4}, "added_cations_1e14_per_cm2": {"Eu": 3.63}, "method": "Learned potentials made this structure. NEP89 quenched the two films, and PET-MAD relaxed them, and then, with every mass set to 25 u, melted the middle of the stack at 5000 K, held it at 3200 K for 4.5 ps, cooled it to 1400 K in 9 ps and then to 100 K, and relaxed it. r²SCAN in VASP at 420 eV (PAW, Γ point, dipole correction) then relaxed it for up to 12 steps, towards 0.12 eV/Å. Atoms tagged 0 stayed where the potentials put them, and those tagged 2 moved as one body. A threshold shift is the vacuum step of a blank, which is the same stack with a layer of HfO₂, less this stack's. The learned potential is poor for open 4f shells, so it melted Y in place of Eu, and only the DFT relaxation tells the two apart. There Eu is trivalent, with its 4f electrons held in the core, so their levels are left out of the gap. Our DFT code has no PAW file of Eu, Gd or Yb with 4f in the core, so VASP calculated these cells. The undoped ones are our DFT code's. The blank's layer has as many cations as this one. What HSE06 adds to the blank is taken from a blank with eight. No cell was tested for whether bonds still join the silica to the hafnia.", "check_against_measurements": "At this dose the method failed its check. With La, Al and Y, mean shifts from the blank were 0.165 V off, where predicting no shift gives 0.166, though the three came out in the measured order. From the stack with no layer, which wasn't the check's zero, they were 0.05 V off. The measured values were interpolated or scaled from other doses, and the other elements and quantities are unchecked at this one. No measured shift was compared for Eu.", "limits": "There is no silicon channel, gate metal or fixed charge, and the layer was put at the interface by hand. The potentials have no explicit long-range electrostatics. PET-MAD's energies favour large dipoles more than r²SCAN's do, so it probably exaggerates differences between layers. The slab's free faces can set its gap. The melt's height is fixed by an assumed volume for each oxide, which the added thickness mostly repeats.", "note": "This is one small glass. Its step scatters from glass to glass by 0.6 to 1.2 V, depending on the layer, so only the mean of many is a prediction. A state's shares are of its weight inside VASP's PAW spheres, and another division would give other shares.", "zero_of_the_shifts": "The blank only adds HfO₂ to HfO₂, which should shift nothing, yet its vacuum step lies 0.21 ± 0.05 V from that of the stack with no layer, for an unknown cause. So the zero of these shifts is unsure by about that much, and those from the blank were mostly more negative than the measured ones.", "threshold_shift_of_all_cells_V": {"mean": -0.26, "standard_error": 0.078, "cells": 127, "mean_from_the_stack_with_no_layer": -0.049}, "r2SCAN": {"vacuum_step_hafnia_less_silica_eV": -1.284, "slab_gap_eV": 4.496, "highest_filled_state_shares": {"O": 0.94, "Si": 0.0, "Hf": 0.06, "Eu": 0.0}, "lowest_empty_state_shares": {"O": 0.13, "Si": 0.0, "Hf": 0.83, "Eu": 0.04}, "threshold_shift_V": -0.592, "largest_force_left_eV_per_angstrom": 0.261, "dopants": {"Eu": {"effective_coordination_number": 5.33, "oxygen_bond_angstrom": 2.326, "share_of_its_oxygens_on_Si": 0.43, "share_of_its_oxygens_on_Hf": 0.9}}, "Si_O_Si_bridges": 42, "oxygens_on_one_Si": 12, "O_O_bonds": 0}, "structure_from_the_learned_potentials": {"cell_angstrom": [10.5, 10.5, 28.0], "elements": "O Si Si Si O O O Si O O O Si Si O Si O Si Si Si O Si O O Si O O O Si Si O O O O O Si O O Si O O Si O O O O Si O O Si O O O O Si O Si O O O Si Si O O Si O O O O O O O O Hf O O Hf O O O O Hf O O Hf Hf O Hf O O O Hf O Hf O O O O O Hf O Hf O O O Hf O O Hf O O Hf Hf O O Hf O O O O Hf Hf O O O O Hf O Hf O O Hf O O O Hf O O O Hf O Hf O O Hf Eu O O O Eu O O Eu Eu O", "tags": "1110001111100100011011100101100111000101100000110010101100000111001000012121221112122112221111122121211122121111212222112211112222121122222211211111111111", "positions_angstrom": [[6.224, 0.512, 13.712], [3.778, 4.495, 11.529], [6.36, 7.422, 9.328], [1.159, 3.825, 6.153], [6.919, 7.622, 6.169], [6.469, 1.469, 6.39], [10.177, 4.158, 10.117], [9.089, 3.528, 11.145], [1.002, 7.516, 12.512], [9.852, 4.707, 14.541], [1.622, 0.042, 10.887], [8.874, 3.632, 6.479], [10.361, 4.846, 8.654], [4.933, 3.014, 15.335], [3.841, 4.795, 5.957], [1.033, 4.197, 7.74], [7.846, 0.888, 7.068], [8.173, 0.913, 10.177], [4.052, 9.32, 10.274], [4.77, 3.497, 5.558], [6.788, 5.525, 11.768], [9.836, 2.903, 12.457], [2.931, 8.27, 10.778], [8.081, 8.376, 7.053], [1.217, 0.791, 8.39], [8.055, 4.571, 11.736], [1.856, 8.238, 7.571], [6.638, 7.643, 13.818], [0.573, 10.466, 9.661], [8.982, 2.022, 6.772], [10.392, 9.069, 9.022], [5.305, 4.933, 11.944], [5.418, 8.494, 10.038], [3.559, 7.298, 13.154], [2.26, 1.358, 7.287], [3.602, 4.779, 7.556], [3.718, 9.927, 8.78], [10.04, 3.176, 14.06], [2.317, 4.683, 5.365], [8.086, 2.493, 10.443], [5.999, 10.242, 12.274], [7.567, 8.204, 8.612], [1.594, 2.268, 6.138], [10.159, 4.002, 5.527], [4.715, 6.122, 5.635], [6.066, 3.047, 6.441], [2.72, 5.717, 11.303], [7.217, 0.159, 11.267], [0.318, 7.854, 8.046], [0.245, 6.421, 8.82], [9.733, 0.59, 10.356], [8.157, 9.908, 6.512], [4.536, 9.343, 15.699], [4.162, 3.597, 8.499], [2.079, 9.102, 14.288], [2.531, 7.198, 11.939], [7.372, 3.883, 5.917], [3.384, 2.216, 8.1], [7.768, 0.681, 8.653], [3.17, 9.232, 7.404], [5.41, 7.195, 6.645], [3.971, 3.814, 10.069], [6.904, 6.422, 10.446], [0.642, 8.488, 13.799], [5.585, 6.609, 8.16], [2.811, 0.039, 6.511], [4.533, 10.37, 11.496], [9.612, 7.793, 6.925], [8.996, 4.578, 7.801], [4.389, 8.449, 6.713], [5.712, 3.369, 8.013], [4.586, 6.909, 17.179], [4.346, 0.103, 22.207], [10.464, 7.738, 15.077], [5.819, 0.104, 20.822], [3.002, 0.078, 18.468], [3.054, 8.86, 22.579], [8.339, 7.102, 20.627], [9.28, 2.046, 15.007], [7.368, 5.476, 19.029], [4.921, 0.928, 15.481], [8.342, 3.603, 20.629], [4.322, 8.967, 18.582], [4.347, 3.604, 22.209], [6.931, 5.356, 21.113], [6.959, 10.409, 16.603], [3.042, 3.423, 14.718], [5.814, 7.104, 20.819], [0.248, 1.853, 22.63], [0.247, 8.855, 22.632], [0.432, 8.704, 17.076], [7.063, 8.922, 18.904], [0.421, 1.633, 16.477], [9.576, 8.949, 18.561], [2.142, 5.4, 18.897], [3.093, 0.104, 20.621], [5.494, 8.852, 22.635], [1.753, 8.782, 18.918], [9.599, 3.603, 22.21], [4.716, 4.087, 17.964], [1.68, 5.358, 21.108], [6.172, 8.677, 12.682], [10.317, 9.871, 13.446], [1.048, 2.498, 14.323], [1.684, 1.855, 21.106], [0.563, 7.107, 20.817], [7.184, 6.286, 13.143], [6.934, 1.854, 21.115], [2.059, 1.828, 19.027], [9.829, 6.654, 17.275], [5.79, 8.654, 17.182], [8.351, 7.216, 18.568], [5.819, 3.604, 20.822], [9.598, 1.934, 17.904], [1.683, 8.856, 21.105], [0.568, 0.105, 20.816], [0.245, 5.355, 22.632], [5.492, 5.355, 22.635], [1.957, 3.073, 16.643], [2.935, 3.607, 18.413], [9.596, 7.104, 22.209], [8.345, 0.098, 20.629], [2.135, 7.594, 16.702], [7.758, 4.718, 16.314], [3.311, 1.238, 14.42], [8.298, 0.151, 18.266], [3.091, 3.606, 20.625], [9.601, 0.101, 22.208], [8.305, 5.356, 22.583], [8.308, 1.856, 22.584], [8.873, 6.235, 15.553], [3.051, 5.36, 22.579], [7.969, 8.163, 14.576], [9.659, 10.276, 16.406], [6.932, 8.854, 21.112], [3.087, 7.113, 20.623], [0.566, 3.606, 20.817], [3.055, 1.857, 22.578], [4.344, 7.106, 22.208], [5.495, 1.854, 22.635], [3.082, 7.223, 18.476], [1.556, 0.022, 16.978], [8.305, 8.853, 22.585], [3.516, 7.547, 15.112], [8.398, 10.397, 14.65], [3.198, 3.536, 12.691], [7.151, 1.692, 18.948], [5.56, 7.118, 14.889], [5.513, 5.073, 16.228], [7.295, 7.285, 16.881], [3.419, 5.346, 15.197], [8.025, 3.543, 18.306], [1.795, 0.554, 12.974], [4.27, 1.069, 17.364]]}, "structure_after_r2SCAN": {"cell_angstrom": [10.5, 10.5, 28.0], "elements": "O Si Si Si O O O Si O O O Si Si O Si O Si Si Si O Si O O Si O O O Si Si O O O O O Si O O Si O O Si O O O O Si O O Si O O O O Si O Si O O O Si Si O O Si O O O O O O O O Hf O O Hf O O O O Hf O O Hf Hf O Hf O O O Hf O Hf O O O O O Hf O Hf O O O Hf O O Hf O O Hf Hf O O Hf O O O O Hf Hf O O O O Hf O Hf O O Hf O O O Hf O O O Hf O Hf O O Hf Eu O O O Eu O O Eu Eu O", "tags": "1110001111100100011011100101100111000101100000110010101100000111001000012121221112122112221111122121211122121111212222112211112222121122222211211111111111", "positions_angstrom": [[6.287, 0.635, 13.609], [3.79, 4.437, 11.52], [6.354, 7.435, 9.329], [1.159, 3.825, 6.153], [6.919, 7.622, 6.169], [6.469, 1.469, 6.39], [10.233, 4.225, 10.138], [9.139, 3.605, 11.155], [1.182, 7.62, 12.506], [10.128, 4.943, 14.353], [1.729, -0.006, 10.8], [8.874, 3.632, 6.479], [10.361, 4.846, 8.654], [5.177, 3.212, 15.121], [3.841, 4.795, 5.957], [1.033, 4.197, 7.74], [7.846, 0.888, 7.068], [8.247, 0.997, 10.133], [4.07, 9.339, 10.254], [4.77, 3.497, 5.558], [6.758, 5.5, 11.775], [9.926, 2.974, 12.434], [3.001, 8.204, 10.658], [8.081, 8.376, 7.053], [1.217, 0.791, 8.39], [8.088, 4.624, 11.774], [1.856, 8.238, 7.571], [6.846, 7.799, 13.668], [0.605, 10.447, 9.648], [8.982, 2.022, 6.772], [10.392, 9.069, 9.022], [5.329, 4.788, 11.942], [5.467, 8.564, 10.016], [3.814, 7.449, 13.025], [2.26, 1.358, 7.287], [3.602, 4.779, 7.556], [3.718, 9.927, 8.78], [10.214, 3.373, 14.002], [2.317, 4.683, 5.365], [8.184, 2.581, 10.378], [6.06, 10.351, 12.193], [7.567, 8.204, 8.612], [1.594, 2.268, 6.138], [10.159, 4.002, 5.527], [4.715, 6.122, 5.635], [6.066, 3.047, 6.441], [2.781, 5.703, 11.408], [7.259, 0.314, 11.212], [0.318, 7.854, 8.046], [0.245, 6.421, 8.82], [9.791, 0.623, 10.345], [8.157, 9.908, 6.512], [4.638, 9.632, 15.673], [4.162, 3.597, 8.499], [2.368, 9.306, 14.116], [2.678, 7.237, 11.917], [7.372, 3.883, 5.917], [3.384, 2.216, 8.1], [7.768, 0.681, 8.653], [3.17, 9.232, 7.404], [5.41, 7.195, 6.645], [3.94, 3.806, 10.05], [6.832, 6.413, 10.462], [0.899, 8.742, 13.676], [5.585, 6.609, 8.16], [2.811, 0.039, 6.511], [4.545, 10.413, 11.48], [9.612, 7.793, 6.925], [8.996, 4.578, 7.801], [4.389, 8.449, 6.713], [5.712, 3.369, 8.013], [4.857, 7.097, 17.02], [4.652, 0.328, 21.97], [10.723, 8.052, 14.991], [6.124, 0.329, 20.585], [3.313, 0.29, 18.265], [3.359, 9.086, 22.342], [8.644, 7.327, 20.391], [9.439, 2.305, 14.994], [7.627, 5.724, 18.803], [5.143, 1.143, 15.4], [8.647, 3.828, 20.392], [4.602, 9.174, 18.368], [4.652, 3.828, 21.973], [7.236, 5.581, 20.877], [7.197, 10.586, 16.38], [3.252, 3.606, 14.669], [6.119, 7.33, 20.583], [0.553, 2.078, 22.393], [0.552, 9.08, 22.396], [0.723, 8.945, 16.932], [7.338, 9.115, 18.67], [0.706, 1.816, 16.337], [9.85, 9.165, 18.374], [2.448, 5.601, 18.687], [3.398, 0.329, 20.385], [5.8, 9.077, 22.398], [2.041, 8.999, 18.716], [9.904, 3.828, 21.974], [5.012, 4.309, 17.739], [1.985, 5.583, 20.871], [6.374, 8.798, 12.521], [10.606, 10.13, 13.307], [1.21, 2.689, 14.277], [1.989, 2.08, 20.87], [0.868, 7.332, 20.58], [7.006, 6.288, 13.165], [7.239, 2.078, 20.878], [2.332, 2.035, 18.812], [10.132, 6.827, 17.132], [6.055, 8.822, 16.951], [8.64, 7.433, 18.352], [6.124, 3.83, 20.586], [9.923, 2.083, 17.781], [1.988, 9.081, 20.869], [0.873, 0.33, 20.58], [0.55, 5.58, 22.396], [5.797, 5.58, 22.399], [2.225, 3.309, 16.496], [3.256, 3.805, 18.24], [9.902, 7.329, 21.973], [8.65, 0.322, 20.393], [2.388, 7.779, 16.522], [8.079, 4.954, 16.07], [3.467, 1.438, 14.478], [8.572, 0.349, 18.069], [3.396, 3.831, 20.389], [9.906, 0.326, 21.972], [8.61, 5.581, 22.347], [8.613, 2.081, 22.348], [9.193, 6.484, 15.392], [3.356, 5.585, 22.342], [8.306, 8.21, 14.224], [9.924, 10.498, 16.236], [7.237, 9.079, 20.876], [3.392, 7.338, 20.387], [0.871, 3.831, 20.581], [3.36, 2.082, 22.342], [4.649, 7.331, 21.971], [5.8, 2.078, 22.399], [3.362, 7.432, 18.277], [1.841, 0.222, 16.802], [8.61, 9.078, 22.349], [3.731, 7.834, 14.964], [8.635, 10.597, 14.44], [3.185, 3.391, 12.591], [7.435, 1.883, 18.715], [5.812, 7.629, 14.882], [5.816, 5.291, 15.968], [7.658, 7.524, 16.627], [3.672, 5.545, 14.961], [8.335, 3.763, 18.043], [2.11, 0.894, 12.792], [4.56, 1.407, 17.284]]}, "run_times": ["melt and quench of 2 cells with the learned potential PET-MAD, 64 runs (154 atoms): 1,886 to 5,614 s each on 4 vCPUs (AMD EPYC, Intel Xeon).", "r²SCAN relaxation in VASP, 127 runs (154 atoms): 874 to 3,984 s each on 16 vCPUs (AMD EPYC, Intel Xeon).", "HSE06 single point in VASP, 4 runs (154 atoms): 1,485 to 1,872 s each on 16 vCPUs (AMD EPYC, Intel Xeon)."]}